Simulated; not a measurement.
{"formula": "EuMg2Sb2", "space_group": "P-3m1", "property": "a calculation that gave no result", "of": "relaxed structure and ground state", "method": {"name": "BEEF-vdW", "program": "VASP 6.6.1", "in_general": "The crystal is relaxed with density functional theory in VASP, a plane-wave PAW code, using BEEF-vdW, a nonlocal van der Waals functional that was trained on molecules, solids and surfaces, with spin. DFT starts from a learned potential's guess (PET-MAD or PET-OMat) where that lies near the starting structure, and from the starting structure too where the guess goes far. A few collinear magnetic orders are tried wherever a moment survives, and the relaxation keeps the starting symmetry unless such an order lowers it. All this is at 0 K, for perfectly ordered crystals, without zero-point energy, spin–orbit coupling or a Hubbard U. VASP gives the energies, forces and stresses, and our own optimiser moves the atoms and the cell, with the stress corrected for the finite cutoff."}, "notes": ["Its times may leave out other runs that it had begun."], "structure": {"relaxed_in": null, "starting_structure": "a measured one from the Crystallography Open Database", "before_relaxation": {"space_group": "P-3m1", "cell": {"a": 4.695, "c": 7.724}, "sites": [["Eu", "1a", 0, 0, 0], ["Mg", "2d", "1/3", "2/3", 0.3692], ["Sb", "2d", "1/3", "2/3", 0.7471]]}}, "notes_on_the_results": {"notes": ["The electrons did not reach self-consistency."]}, "run_times": {"this_calculation": ["VASP, BEEF-vdW single point, 10 runs (spin-polarised): from 56 s (5 atoms, 36 k-points, light settings) to 14 min (10 atoms, 225 k-points) on 16 vCPUs, summing to 43 min.", "The learned potential PET-OMat, finite-difference Hessian to precondition DFT's relaxation (5 atoms): 9 s on 4 vCPUs (AMD EPYC).", "VASP, BEEF-vdW relaxation (5 atoms, 196 k-points, spin-polarised, 3 steps): 4.0 min on 16 vCPUs (AMD EPYC).", "VASP, BEEF-vdW single point with band energies, with its SCF unconverged, 2 runs (5 atoms, 450 k-points, spin-polarised): 19 to 44 min each on 16 vCPUs.", "VASP, check of an input that wasn't run, unfinished: 2 s on 16 vCPUs (Intel Xeon).", "Together these used 29 vCPU-hours."]}}